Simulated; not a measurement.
{"formula": "Sr4HfZr3O12", "space_group": "P-1", "property": "electric field gradients and quadrupole couplings", "method": {"name": "r²SCAN", "program": "dft", "known_error": "In our tests on 74 crystals, 83 quadrupole couplings of various elements lay typically 10% from the measured ones, and within 25% four times in five, though small ones can be far off."}, "notes": ["The gradients are for atoms at rest. Vzz is the tensor's principal value of largest size. A coupling is the size of eQVzz/h, for the isotope's tabulated quadrupole moment Q (Stone, IAEA, INDC(NDS)-0833, 2021). A site's number counts its element's sites in the structure's order.", "Spin–orbit coupling is left out, which can move the gradients at and beside Hf. In our tests it moved some heavy elements' by next to nothing, and Bi's in Bi₂Se₃ by over half.", "The remaining notes are on the crystal's structure and ground state.", "The gap in r²SCAN is typically 20 to 30% too narrow, by our tests."], "caution": "Some of these results are doubtful; see the notes after them.", "structure": {"cell": {"a": 5.787, "b": 5.829, "c": 8.198, "alpha": 89.99, "beta": 89.99, "gamma": 90}, "sites": [["Sr", "2i", 0.0065, 0.5296, 0.7507], ["Sr", "2i", 0.4936, 0.0294, 0.7507], ["Hf", "1a", 0, 0, 0], ["Zr", "1b", 0, 0, 0.5], ["Zr", "1e", 0.5, 0.5, 0], ["Zr", "1h", 0.5, 0.5, 0.5], ["O", "2i", 0.0727, 0.0174, 0.2489], ["O", "2i", 0.2135, 0.2862, 0.5385], ["O", "2i", 0.2158, 0.2821, 0.9617], ["O", "2i", 0.2821, 0.784, 0.9615], ["O", "2i", 0.2864, 0.7863, 0.5389], ["O", "2i", 0.4265, 0.5181, 0.2498]], "relaxed_in": "r²SCAN", "starting_structure": "a guess, made by putting other elements into another crystal's structure, and relaxing or resizing it with learned potentials"}, "values": {"sites": {"Sr1": {"Vzz_1e21_V_per_m2": -4.44, "asymmetry": 0.47, "isotope": "87Sr", "quadrupole_coupling_size_MHz": 32.7, "highest_NQR_line_MHz": 5.36}, "Sr2": {"Vzz_1e21_V_per_m2": -4.62, "asymmetry": 0.47, "isotope": "87Sr", "quadrupole_coupling_size_MHz": 34.1, "highest_NQR_line_MHz": 5.57}, "Hf": {"Vzz_1e21_V_per_m2": 2.9, "asymmetry": 0.46, "isotope": "177Hf", "quadrupole_coupling_size_MHz": 236, "highest_NQR_line_MHz": 49.5}, "Zr1": {"Vzz_1e21_V_per_m2": -1.11, "asymmetry": 0.95, "isotope": "91Zr", "quadrupole_coupling_size_MHz": 4.71, "highest_NQR_line_MHz": 1.26}, "Zr2": {"Vzz_1e21_V_per_m2": 1.42, "asymmetry": 0.54, "isotope": "91Zr", "quadrupole_coupling_size_MHz": 6.03, "highest_NQR_line_MHz": 1.72}, "Zr3": {"Vzz_1e21_V_per_m2": 1.12, "asymmetry": 0.42, "isotope": "91Zr", "quadrupole_coupling_size_MHz": 4.78, "highest_NQR_line_MHz": 1.39}, "O1": {"Vzz_1e21_V_per_m2": 0.71, "asymmetry": 0.25, "Vzz_axis": "at 87° to its shortest bond (to Hf)", "isotope": "17O", "quadrupole_coupling_size_MHz": 0.44, "highest_NQR_line_MHz": 0.13}, "O2": {"Vzz_1e21_V_per_m2": 1.23, "asymmetry": 0.52, "Vzz_axis": "at 86° to its shortest bond (to Zr)", "isotope": "17O", "quadrupole_coupling_size_MHz": 0.761, "highest_NQR_line_MHz": 0.218}, "O3": {"Vzz_1e21_V_per_m2": 0.96, "asymmetry": 0.13, "Vzz_axis": "at 84° to its shortest bond (to Hf)", "isotope": "17O", "quadrupole_coupling_size_MHz": 0.596, "highest_NQR_line_MHz": 0.178}, "O4": {"Vzz_1e21_V_per_m2": 0.97, "asymmetry": 0.31, "Vzz_axis": "at 85° to its shortest bond (to Hf)", "isotope": "17O", "quadrupole_coupling_size_MHz": 0.603, "highest_NQR_line_MHz": 0.178}, "O5": {"Vzz_1e21_V_per_m2": 1.24, "asymmetry": 0.48, "Vzz_axis": "at 86° to its shortest bond (to Zr)", "isotope": "17O", "quadrupole_coupling_size_MHz": 0.767, "highest_NQR_line_MHz": 0.221}, "O6": {"Vzz_1e21_V_per_m2": 0.95, "asymmetry": 0.77, "Vzz_axis": "at 88° to its shortest bond (to Zr)", "isotope": "17O", "quadrupole_coupling_size_MHz": 0.587, "highest_NQR_line_MHz": 0.161}}}, "ground_state": {"method": "r²SCAN", "program": "dft", "energy_above_hull_meV_per_atom": 0, "magnetic_order": "none"}, "notes_on_the_results": {"notes": ["By Löwdin's projections, O2's p orbital along the axis of Vzz holds 1.67 electrons, and the two across it 1.67 each on average; O4's p orbital along the axis of Vzz holds 1.67 electrons, and the two across it 1.67 each on average; O5's p orbital along the axis of Vzz holds 1.67 electrons, and the two across it 1.67 each on average. These counts move charge from anions to cations, so they compare only between sites with like neighbours, and to about 0.03 electron. In our tests an imbalance of under 0.2 electron followed the gradient poorly.", "Where the asymmetry is near 1, Vzz's sign and axis say little."]}, "run_times": {"this_property": ["r²SCAN single point with electric field gradients (20 atoms, 150 k-points): 13 s on 16 vCPUs (AMD EPYC).", "r²SCAN single point (20 atoms, 150 k-points): 25 s on 16 vCPUs (AMD EPYC).", "Together these used 10 vCPU-minutes."]}}